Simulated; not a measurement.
{"formula": "Li4RhTiO6", "space_group": "C2", "property": "band gap", "method": {"name": "HSE06, without phonons or spin–orbit coupling", "program": "dft", "known_error": "In our one test on a magnet of a 4d or 5d metal HSE06's gap was about 2 eV wider than the measured one, and in 44 magnetic insulators of 3d metals it missed by 0.7 eV on average."}, "notes": ["Whether the gap is direct is judged in the zone of the magnetic cell, which is twice as large as the crystal's primitive cell and folds its bands.", "An atomic sphere holds only a third to three quarters of a 4d or 5d ion's spin.", "The remaining notes are on the crystal's structure and ground state.", "r²SCAN can choose the wrong magnetic order, or give one to a crystal that really has none."], "caution": "Some of these results are doubtful; see the notes after them.", "structure": {"cell": {"a": 5.056, "b": 8.711, "c": 5.105, "beta": 109.79}, "sites": [["Li", "2a", 0, 0, 0], ["Li", "2a", 0, 0.3191, 0], ["Li", "2a", 0, 0.6717, 0], ["Li", "2b", 0, 0.1645, 0.5], ["Rh", "2b", 0, 0.8325, 0.5], ["Ti", "2b", 0, 0.4917, 0.5], ["O", "4c", 0.2275, 0.661, 0.7293], ["O", "4c", 0.2456, 0.4887, 0.2674], ["O", "4c", 0.2446, 0.3397, 0.7369]], "relaxed_in": "r²SCAN", "starting_structure": "a calculated one from the Open Quantum Materials Database"}, "values": {"band_gap_eV": 1.67, "gap_type": "direct", "least_direct_gap_eV": 1.67, "sizes_of_the_largest_moments_within_atomic_spheres_μB": {"Rh": 0.58}}, "ground_state": {"method": "r²SCAN", "program": "dft", "energy_above_hull_meV_per_atom": 17, "band_gap_eV": 0.25, "magnetic_order": "antiferromagnetic"}, "notes_on_the_results": {"notes": ["HSE06 can hold up moments and open a false gap in a compound of a 4d or 5d metal that is really a metal, as many ruthenates and molybdates are.", "The remaining notes are on the crystal's structure and ground state.", "The ground state leaves out spin–orbit coupling, which is strong on Rh, and can change or remove the moments, and with them the order and any gap."]}, "run_times": {"this_property": ["HSE06 single point with band energies, 2 runs (24 atoms, 32 k-points, spin-polarised): 67 s (bands at 5 k-points) and 3.1 min (bands at 6 k-points) on 16 vCPUs (Intel Xeon)."]}}